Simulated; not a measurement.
{"formula": "ScIr", "space_group": "Pm-3m", "property": "relaxed structure and ground state", "method": {"name": "vdW-DF-cx", "program": "VASP 6.6.1", "in_general": "The crystal is relaxed with density functional theory in VASP, a plane-wave PAW code, using vdW-DF-cx, a nonlocal van der Waals functional, with spin. DFT starts from a learned potential's guess (PET-MAD or PET-OMat) where that lies near the starting structure, and from the starting structure too where the guess goes far. A few collinear magnetic orders are tried wherever a moment survives, and the relaxation keeps the starting symmetry unless such an order lowers it. All this is at 0 K, for perfectly ordered crystals, without zero-point energy, spin–orbit coupling or a Hubbard U. VASP gives the energies, forces and stresses, and our own optimiser moves the atoms and the cell, with the stress corrected for the finite cutoff."}, "values": {"volume_Å3_per_atom": 16.28, "density_g_per_cm3": 12.1, "formation_energy_eV_per_atom": -1.042, "band_gap_eV": 0.0, "magnetic_order": "none"}, "structure": {"cell": {"a": 3.193}, "sites": [["Sc", "1a", 0, 0, 0], ["Ir", "1b", 0.5, 0.5, 0.5]], "relaxed_in": "vdW-DF-cx", "starting_structure": "a measured one from the Crystallography Open Database", "before_relaxation": {"space_group": "Pm-3m", "cell": {"a": 3.206}, "sites": [["Sc", "1a", 0, 0, 0], ["Ir", "1b", 0.5, 0.5, 0.5]]}}, "measured": ["Measured at an unlisted temperature: a = 3.206 Å (Transactions of the Metallurgical Society of AIME 224, 1082, 1962; COD 1537629). The relaxed volume is 1.2% smaller."], "notes_on_the_results": {"notes": ["Relaxed ScIr: space group Pm-3m, 2 atoms in the primitive cell, 16.28 Å³ per atom, 12.10 g/cm³", "Neighbours: Sc has 8 Ir at 2.77 Å and 6 Sc at 3.19 Å. Ir has 8 Sc at 2.77 Å and 6 Ir at 3.19 Å.", "Formation energy: −1.042 eV per atom, from hcp Sc (space group P6_3/mmc) and fcc Ir (space group Fm-3m).", "Magnetism: no moments. No lower state came from starting with parallel spins.", "Band gap (vdW-DF-cx): none, as the valence and conduction bands overlap, by at least 0.59 eV. The density of states at the Fermi level, averaged over about 0.1 eV, is 0.23 per eV per atom."]}, "run_times": {"this_calculation": ["VASP, vdW-DF-cx single point, 3 runs (2 atoms, light settings): from 13 s (1,372 k-points) to 25 s (1,372 k-points, spin-polarised) on 16 vCPUs, summing to 57 s.", "The learned potential PET-OMat, finite-difference Hessian to precondition DFT's relaxation, 2 runs (2 atoms): 4 s each on 4 vCPUs (AMD EPYC).", "VASP, vdW-DF-cx relaxation, 2 runs (2 atoms, 3 steps): 38 s (1,372 k-points) and 43 s (3,456 k-points) on 16 vCPUs.", "VASP, vdW-DF-cx single point with band energies (2 atoms, 1,372 k-points, bands at 521 k-points): 39 s on 16 vCPUs (AMD EPYC).", "Together these used 48 vCPU-minutes."]}}